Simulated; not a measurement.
{"material": "amorphous Ti₆₃Bi₁₅Si₁₃Nb₉ oxide", "family": "optical oxide films and glasses", "design": {"base": "Ti", "second": "Si", "second_percent": 13, "third": "Nb", "third_percent": 9, "fourth": "Bi", "fourth_percent": 15}, "nominal_atomic_percent": {"Bi": 5.05, "Nb": 3.03, "O": 66.33, "Si": 4.38, "Ti": 21.21}, "method": "The learned potential PET-MAD-S 1.6 cooled 6 melts of about 99 atoms (starting temperature 3100 to 3600 K) at 68 to 79 K/ps, with its pressure corrected to DFT's, to 45% of their starting temperature, and then to 300 K in a few ps. r²SCAN+rVV10 then relaxed each glass's atoms and volume at 0 K. Springs kept the hot anions from pairing. So fast a quench leaves more disorder than a real glass has, and the composition may really crystallise or unmix. VASP then calculated the cells in r²SCAN+rVV10 at one k-point, without spin. A cell counts as relaxed if no force is over 0.15 eV/Å. A learned potential proposes how the ions follow a strain or a field, and directions in which it slides are pinned. That can leave one cell's modulus a fifth too high. The moduli are Voigt's averages, an upper bound. Neighbours are counted within 1.32 times the cation's usual distance to its three nearest anions, and their means are over the cations. The mean bond length averages each kind of bond's median. The formation energy is from the elements' crystals and molecules, whose runs had their own cutoff and k-meshes, with no correction. The electrons' responses are plain r²SCAN's. ε∞ and the Born charges are from our DFT code, by perturbation theory on a 3×3×3 mesh, and the ions' part of κ from its r²SCAN+rVV10 forces at one k-point. For the charges and the ions' part, our DFT code first relaxed each cell's atoms and volume again, in r²SCAN+rVV10. ε∞, the other values and any relaxed structure shown are of the cells as VASP had relaxed them. The spectrum is VASP's, of independent electrons on a 2×2×2 mesh, with the empty bands raised by HSE06's shift. Tauc's line is fitted where α is 30,000 to 200,000 per cm, and no gap is given where it ends well below the cells' lowest transitions. The index is at 633 nm, from our DFT code's ε∞, with that spectrum's dispersion.", "check_against_measurements": {"summary": "Against measurements on dense films and bulk glasses of oxides and oxynitrides, this method's mean error, and its root-mean-square error in a change, were: density 1% low and 5% (45 cases); Young's modulus 18% low and 21% (29 cases); index 1% high and 3% (34 cases); dielectric constant κ 3% low and 37% (76 cases); Tauc gap 13% low and 23% (31 cases, and 1 with no value). Over amorphous materials of all sorts, they were 1% high and 2% for 50 bond lengths, and 1% high and 13% for 53 coordination numbers. No formation energy or thermal conductivity was compared. Those cases had ε∞, the Born charges and the forces from VASP, so the index and κ with our DFT code's haven't been compared with measurements.", "properties": {"density": {"bar": "met", "least_change_taken_as_resolved": "12%"}, "Young's modulus": {"bar": "missed, with an error in a change of 21% (23% among films), against a bar of 11% and 64% for predicting no change", "least_change_taken_as_resolved": "26%"}, "refractive index": {"bar": "missed, with an error in a change of 4.1% among films, against a bar of 3.5% and 19% for predicting no change", "least_change_taken_as_resolved": "7%"}, "dielectric constant κ": {"bar": "missed, with an error in a change of 37% (45% among films), against a bar of 15% and 90% for predicting no change", "least_change_taken_as_resolved": "57%"}, "Tauc gap": {"bar": "missed, with an error in a change of 23%, against a bar of 9% and 39% for predicting no change", "least_change_taken_as_resolved": "26%"}, "mean bond length": {"bar": "missed, with an error in a change of 2.7% among films, against a bar of 2% and 22% for predicting no change", "least_change_taken_as_resolved": "4%"}, "mean coordination number": {"bar": "missed, with an error in a change of 13% (15% among films), against a bar of 10% and 69% for predicting no change", "least_change_taken_as_resolved": "17%"}}}, "density_g_per_cm3": {"mean": 4.655, "standard_error": 0.053, "cells": 6}, "youngs_modulus_gpa": {"mean": 97.762, "standard_error": 3.525, "cells": 6}, "refractive_index": {"mean": 2.293, "standard_error": 0.022, "cells": 4}, "static_dielectric_constant": {"mean": 26.709, "standard_error": 2.153, "cells": 4}, "tauc_gap_ev": {"mean": 3.935, "standard_error": 0.05, "cells": 4}, "mean_coordination": {"mean": 5.43, "standard_error": 0.057, "cells": 6}, "mean_bond_length_angstrom": {"mean": 1.973, "standard_error": 0.004, "cells": 6}, "formation_energy_ev_per_atom": {"mean": -2.959, "standard_error": 0.003, "cells": 6}, "reuss_lower_bound_on_youngs_modulus_gpa": 86.978, "neighbours": {"Bi": {"O": {"number": 6.167, "median_distance_angstrom": 2.358}}, "Nb": {"O": {"number": 5.833, "median_distance_angstrom": 1.976}}, "O": {"Bi": {"number": 0.47, "median_distance_angstrom": 2.358}, "Nb": {"number": 0.266, "median_distance_angstrom": 1.976}, "Si": {"number": 0.269, "median_distance_angstrom": 1.632}, "Ti": {"number": 1.751, "median_distance_angstrom": 1.922}}, "Si": {"O": {"number": 4.077, "median_distance_angstrom": 1.632}}, "Ti": {"O": {"number": 5.476, "median_distance_angstrom": 1.922}}}, "spectrum": {"note": "Near and below the gap it includes the defect states that so fast a quench leaves.", "photon_energy_ev": [2.9, 3.4, 3.9, 4.4, 4.9, 5.4, 5.9, 6.4, 6.9], "epsilon_2": [0.0, 0.0, 0.023, 0.803, 2.961, 5.469, 6.32, 6.12, 5.705]}, "notes_on_the_results": {"remarks": ["HSE06's highest filled and lowest empty levels at Γ, which may be a defect's, lie 3.93, 3.70, 4.13, 3.98 eV apart in the cells. It puts the six levels on each side of the gap 1.11 eV further apart, on average, than r²SCAN does.", "Tauc's line is fitted to the cells' mean r²SCAN spectrum of independent electrons, raised by that much, where α is 30,000 to 200,000 cm⁻¹. α first reaches 10,000 cm⁻¹ at 4.10 eV and 100,000 cm⁻¹ at 4.55 eV.", "The cells' own indices are 2.343, 2.251, 2.262, 2.314, and those cells' mean density is 4.667 g/cm³."]}, "run_times": ["r²SCAN response to a field in our DFT code, 8 runs (98 to 101 atoms): 29 to 36 s each on one H100.", "r²SCAN+rVV10 relaxation in our DFT code, 4 runs (98 to 101 atoms): 49 to 175 s each on 8 vCPUs (AMD EPYC, Intel Xeon).", "r²SCAN+rVV10 force constants in our DFT code, along moves proposed by the learned potential PET-MAD-S 1.6, 4 runs (98 to 101 atoms): 170 to 213 s each on 8 vCPUs (AMD EPYC, Intel Xeon)."]}